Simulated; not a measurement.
{"material": "amorphous B₆₉Ca₁₇Al₁₄ oxide", "family": "silicate glasses and oxynitrides", "design": {"base": "B", "second": "Ca", "second_percent": 17, "third": "Al", "third_percent": 14, "fourth": null, "fourth_percent": 0, "nitrogen": 0}, "nominal_atomic_percent": {"Al": 5.8, "B": 28.57, "Ca": 7.04, "O": 58.59}, "method": "One cell of this glass, which learned potentials quenched from the melt and DFT then relaxed. One cell's values scatter about the glass's. Springs kept the hot anions from pairing. So fast a quench leaves more disorder than a real glass has, and the composition may really crystallise or unmix. VASP then calculated the cells in r²SCAN+rVV10 at one k-point, without spin. A cell counts as relaxed if no force is over 0.15 eV/Å. A learned potential proposes how the ions follow a strain or a field, and directions in which it slides are pinned. That can leave one cell's modulus a fifth too high. The moduli are Voigt's averages, an upper bound. Neighbours are counted within 1.32 times the cation's usual distance to its three nearest anions, and their means are over the cations. The mean bond length averages each kind of bond's median. The formation energy is from the elements' crystals and molecules, whose runs had their own cutoff and k-meshes, with no correction. The electrons' responses are plain r²SCAN's. The spectrum is of independent electrons on a finer mesh, with the empty bands raised by HSE06's shift. Tauc's line is fitted where α is 30,000 to 200,000 per cm, and no gap is given where it ends well below the cells' lowest transitions. The index is at 633 nm, from ε∞ in a finite field, with that spectrum's dispersion.", "check_against_measurements": {"summary": "Against measurements on dense films and bulk glasses of oxides and oxynitrides, this method's mean error, and its root-mean-square error in a change, were: density 1% low and 5% (45 cases); Young's modulus 18% low and 21% (29 cases); index 1% high and 3% (34 cases); dielectric constant κ 3% low and 37% (76 cases); Tauc gap 13% low and 23% (31 cases, and 1 with no value). Over amorphous materials of all sorts, they were 1% high and 2% for 50 bond lengths, and 1% high and 13% for 53 coordination numbers. No formation energy or thermal conductivity was compared.", "properties": {"density": {"bar": "met", "least_change_taken_as_resolved": "12%"}, "Young's modulus": {"bar": "missed, with an error in a change of 21% (23% among films), against a bar of 11% and 64% for predicting no change", "least_change_taken_as_resolved": "26%"}, "refractive index": {"bar": "missed, with an error in a change of 4.1% among films, against a bar of 3.5% and 19% for predicting no change", "least_change_taken_as_resolved": "7%"}, "dielectric constant κ": {"bar": "missed, with an error in a change of 37% (45% among films), against a bar of 15% and 90% for predicting no change", "least_change_taken_as_resolved": "57%"}, "Tauc gap": {"bar": "missed, with an error in a change of 23%, against a bar of 9% and 39% for predicting no change", "least_change_taken_as_resolved": "26%"}, "mean bond length": {"bar": "missed, with an error in a change of 2.7% among films, against a bar of 2% and 22% for predicting no change", "least_change_taken_as_resolved": "4%"}, "mean coordination number": {"bar": "missed, with an error in a change of 13% (15% among films), against a bar of 10% and 69% for predicting no change", "least_change_taken_as_resolved": "17%"}}}, "atoms_in_the_cell": {"Al": 6, "B": 28, "Ca": 7, "O": 58}, "density_g_per_cm3": 2.399, "youngs_modulus_gpa": 49.412, "mean_coordination": 3.951, "mean_bond_length_angstrom": 1.763, "formation_energy_ev_per_atom": -2.805, "static_dielectric_constant": 6.221, "refractive_index": 1.572, "tauc_gap_ev": 7.122, "bulk_modulus_gpa": 41.911, "shear_modulus_gpa": 18.954, "electronic_dielectric_constant": 2.439, "hse06_gap_between_levels_at_gamma_ev": 6.516, "failures": [], "structure_from_the_learned_potential": {"cubic_cell_side_angstrom": 10.515, "positions_angstrom": {"Al": [[3.559, 2.727, 6.085], [4.062, 9.493, 0.943], [8.832, 6.608, 5.852], [8.381, 1.201, 10.178], [6.199, 6.301, 0.08], [8.88, 8.145, 10.434]], "B": [[1.431, 9.5, 4.39], [3.15, 9.424, 8.975], [0.614, 5.536, 7.358], [8.524, 0.267, 7.577], [7.727, 3.807, 0.208], [8.424, 4.002, 5.239], [9.656, 10.316, 5.22], [3.784, 6.531, 1.654], [6.817, 9.266, 0.592], [0.285, 2.108, 1.084], [0.88, 8.924, 9.988], [10.402, 0.992, 3.227], [3.289, 8.532, 3.167], [3.714, 5.433, 6.577], [3.091, 1.03, 8.0], [5.52, 0.892, 4.942], [2.082, 4.729, 4.899], [5.39, 6.865, 7.874], [6.889, 2.643, 4.175], [9.58, 5.258, 10.126], [5.409, 8.876, 4.356], [0.975, 6.475, 9.641], [3.072, 0.513, 3.401], [7.992, 8.58, 4.381], [10.278, 4.736, 3.846], [10.475, 9.509, 1.567], [7.321, 8.556, 7.396], [3.7, 1.844, 10.382]], "Ca": [[5.551, 1.908, 1.814], [2.3, 3.95, 9.399], [7.229, 5.735, 3.015], [0.33, 2.282, 6.334], [0.842, 6.805, 2.212], [0.276, 8.523, 7.294], [2.486, 3.413, 2.291]], "O": [[7.286, 2.503, 0.254], [9.672, 8.383, 1.492], [3.95, 0.682, 0.461], [3.352, 7.892, 1.831], [7.859, 5.193, 5.515], [0.478, 5.3, 10.209], [4.402, 6.534, 6.967], [9.573, 5.24, 2.854], [3.646, 10.307, 8.031], [4.968, 1.811, 5.76], [5.113, 6.358, 1.445], [7.094, 7.902, 0.282], [10.016, 1.063, 4.541], [2.364, 3.405, 4.943], [1.945, 8.394, 3.752], [6.092, 8.004, 7.535], [1.257, 6.458, 8.296], [3.612, 1.69, 3.178], [6.432, 1.326, 3.985], [3.181, 1.895, 9.071], [3.874, 4.176, 7.067], [1.125, 5.104, 3.946], [8.758, 7.445, 4.316], [7.831, 10.049, 0.103], [3.882, 8.752, 9.864], [1.236, 2.836, 0.512], [2.07, 0.213, 4.329], [2.473, 1.597, 6.921], [8.414, 7.806, 7.05], [2.746, 5.694, 5.586], [0.305, 9.359, 5.158], [5.589, 6.167, 9.0], [0.777, 4.232, 7.501], [8.619, 1.275, 8.452], [5.792, 9.666, 1.325], [7.468, 9.898, 7.628], [9.82, 1.396, 0.539], [1.763, 9.351, 8.918], [8.998, 4.03, 10.201], [3.958, 3.039, 0.442], [1.225, 7.506, 10.436], [7.748, 2.827, 5.251], [10.068, 8.889, 9.38], [9.588, 0.152, 6.669], [10.434, 6.259, 6.431], [2.824, 5.603, 1.726], [3.476, 9.915, 2.668], [8.946, 6.42, 9.951], [0.981, 9.711, 0.686], [6.645, 8.306, 4.118], [0.355, 2.085, 2.551], [8.42, 9.794, 4.746], [9.786, 3.938, 4.89], [7.032, 4.872, 0.695], [4.346, 8.107, 4.003], [5.19, 10.082, 4.964], [10.302, 10.266, 2.683], [6.57, 3.579, 3.286]]}}, "structure_relaxed_by_dft": {"cubic_cell_side_angstrom": 10.502, "positions_angstrom": {"Al": [[3.532, 2.717, 6.07], [4.059, 9.473, 0.944], [8.815, 6.608, 5.842], [8.369, 1.189, 10.166], [6.195, 6.289, 0.084], [8.877, 8.142, 10.424]], "B": [[1.42, 9.489, 4.374], [3.175, 9.411, 8.951], [0.613, 5.531, 7.355], [8.502, 0.281, 7.565], [7.732, 3.796, 0.222], [8.393, 3.999, 5.232], [9.643, 10.317, 5.209], [3.775, 6.512, 1.648], [6.809, 9.246, 0.594], [0.285, 2.106, 1.066], [0.901, 8.924, 9.967], [10.406, 1.021, 3.229], [3.28, 8.512, 3.163], [3.687, 5.437, 6.566], [3.092, 1.027, 7.982], [5.502, 0.872, 4.96], [2.058, 4.73, 4.877], [5.36, 6.868, 7.875], [6.88, 2.621, 4.186], [9.594, 5.248, 10.141], [5.395, 8.845, 4.367], [1.002, 6.473, 9.634], [3.081, 0.511, 3.4], [7.988, 8.574, 4.369], [10.244, 4.721, 3.815], [10.493, 9.522, 1.566], [7.293, 8.563, 7.381], [3.697, 1.836, 10.369]], "Ca": [[5.559, 1.893, 1.812], [2.325, 3.952, 9.379], [7.218, 5.723, 3.0], [0.299, 2.288, 6.354], [0.838, 6.787, 2.201], [0.278, 8.522, 7.287], [2.472, 3.394, 2.281]], "O": [[7.285, 2.493, 0.264], [9.678, 8.401, 1.49], [3.93, 0.67, 0.465], [3.343, 7.875, 1.821], [7.834, 5.198, 5.498], [0.508, 5.297, 10.211], [4.366, 6.541, 6.967], [9.538, 5.221, 2.817], [3.673, 10.301, 8.011], [4.944, 1.799, 5.767], [5.109, 6.347, 1.45], [7.094, 7.878, 0.295], [10.009, 1.085, 4.538], [2.345, 3.404, 4.924], [1.928, 8.381, 3.73], [6.07, 8.001, 7.541], [1.268, 6.453, 8.284], [3.623, 1.692, 3.18], [6.41, 1.309, 3.996], [3.185, 1.894, 9.053], [3.843, 4.173, 7.049], [1.102, 5.101, 3.923], [8.764, 7.441, 4.305], [7.824, 10.023, 0.088], [3.899, 8.735, 9.848], [1.242, 2.816, 0.48], [2.073, 0.213, 4.323], [2.445, 1.589, 6.911], [8.387, 7.81, 7.029], [2.723, 5.696, 5.566], [0.303, 9.356, 5.156], [5.561, 6.162, 9.002], [0.777, 4.224, 7.504], [8.604, 1.29, 8.445], [5.788, 9.649, 1.334], [7.437, 9.909, 7.605], [9.803, 1.376, 0.547], [1.782, 9.348, 8.891], [9.011, 4.018, 10.213], [3.963, 3.031, 0.449], [1.25, 7.51, 10.425], [7.718, 2.818, 5.277], [10.067, 8.886, 9.369], [9.569, 0.157, 6.66], [10.406, 6.245, 6.432], [2.817, 5.58, 1.72], [3.486, 9.898, 2.67], [8.963, 6.416, 9.962], [1.009, 9.717, 0.678], [6.638, 8.285, 4.123], [0.355, 2.117, 2.54], [8.41, 9.797, 4.719], [9.753, 3.932, 4.869], [7.029, 4.864, 0.697], [4.333, 8.074, 4.001], [5.173, 10.048, 4.983], [10.352, 10.273, 2.692], [6.585, 3.558, 3.281]]}}, "run_times": ["melt and quench on the learned potential PET-MAD-S 1.6 (with VASP's single points, to correct its pressure), 6 runs (99 atoms): 6,336 to 8,714 s each on 4 vCPUs (AMD EPYC).", "r²SCAN+rVV10 relaxation in VASP, 6 runs (99 atoms): 260 to 1,343 s each on 16 vCPUs (AMD EPYC, Intel Xeon).", "r²SCAN response to a field in VASP, 4 runs (99 atoms): 798 to 1,464 s each on 16 vCPUs (AMD EPYC, Intel Xeon).", "r²SCAN+rVV10 force constants in VASP, 4 runs (99 atoms): 503 to 1,087 s each on 16 vCPUs (AMD EPYC, Intel Xeon).", "r²SCAN+rVV10 elastic constants in VASP, 6 runs (99 atoms): 670 to 1,272 s each on 16 vCPUs (AMD EPYC, Intel Xeon).", "HSE06 levels in VASP, 4 runs (99 atoms): 97 to 165 s each on 16 vCPUs (AMD EPYC).", "r²SCAN optical spectrum in VASP, 4 runs (99 atoms): 512 to 761 s each on 16 vCPUs (AMD EPYC)."]}